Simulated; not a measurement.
{"material": "amorphous Ge₂₃Ga₁₇Se₆₀", "nominal_atomic_percent": {"Ga": 17.0, "Ge": 23.0, "Se": 60.0}, "how_its_cells_were_made": "A learned potential (a NEP) cooled 6 melts of about 100 atoms (starting temperature 1200 K) at 0.7 K/ps, under 0.3 GPa, and another, PET-MAD, annealed them. VASP, in r²SCAN+rVV10 without spin, then relaxed each glass's atoms and volume at 0 K. The melts were cooled under a load, which was chosen to bring six trial glasses near their measured densities. So fast a quench leaves more disorder than a real glass has, and the composition may really crystallise or unmix.", "cell": "Number 6 of 6. One cell's values scatter about the glass's.", "atoms_in_the_cell": {"Ga": 18, "Ge": 24, "Se": 62}, "structure": {"method": "A learned potential's quench, last relaxed in r²SCAN+rVV10 by our DFT code.", "cubic_cell_side_angstrom": 14.248, "positions_angstrom": {"Ga": [[3.91, 6.22, 8.47], [13.43, 13.28, 12.4], [7.09, 4.15, 0.47], [11.93, 4.18, 3.59], [8.88, 3.2, 8.11], [5.53, 5.63, 2.61], [10.23, 2.89, 13.58], [9.72, 13.45, 12.7], [6.69, 0.22, 10.09], [13.92, 2.78, 12.2], [11.68, 8.83, 6.99], [9.26, 11.25, 1.54], [5.11, 8.57, 5.61], [2.91, 8.4, 2.19], [8.77, 9.49, 4.55], [8.02, 0.57, 1.55], [3.31, 1.09, 11.66], [7.21, 3.26, 4.26]], "Ge": [[6.74, 13.29, 4.33], [12.64, 5.71, 13.98], [11.3, 11.48, 4.51], [5.74, 2.53, 7.71], [11.98, 1.67, 6.41], [6.02, 8.06, 10.73], [0.34, 6.83, 2.47], [5.78, 9.02, 14.22], [5.84, 0.29, 6.52], [13.0, 7.78, 10.5], [0.21, 2.13, 2.99], [14.13, 10.61, 11.84], [7.86, 10.73, 11.48], [2.7, 3.76, 10.13], [13.24, 12.19, 6.02], [11.03, 11.26, 9.17], [2.36, 14.1, 4.65], [3.57, 10.43, 12.56], [11.69, 5.23, 6.97], [1.7, 0.55, 0.58], [12.15, 4.97, 10.45], [3.19, 11.36, 7.13], [4.47, 1.98, 2.23], [7.73, 10.15, 7.7]], "Se": [[7.25, 12.6, 1.77], [14.17, 4.94, 3.92], [3.59, 3.69, 7.84], [1.5, 1.98, 5.07], [0.67, 12.48, 10.64], [13.76, 1.02, 13.86], [5.8, 9.96, 9.36], [4.39, 14.02, 3.12], [13.76, 11.49, 13.97], [11.96, 1.73, 4.0], [13.19, 6.99, 7.15], [11.29, 9.03, 4.62], [0.82, 8.49, 11.62], [1.13, 1.91, 10.41], [11.38, 12.16, 2.31], [7.96, 4.94, 2.68], [3.69, 10.28, 0.92], [12.75, 7.57, 1.14], [5.11, 7.87, 3.26], [7.08, 2.71, 9.72], [3.26, 7.65, 6.74], [10.16, 0.73, 0.44], [13.28, 14.15, 7.33], [4.24, 7.96, 12.32], [4.78, 10.94, 5.29], [9.88, 8.94, 8.6], [2.2, 6.37, 1.13], [8.43, 9.15, 2.26], [7.55, 0.01, 12.25], [13.21, 10.59, 7.81], [9.14, 11.75, 5.52], [9.73, 11.16, 13.44], [2.49, 2.76, 1.17], [11.74, 3.9, 1.06], [6.18, 1.83, 0.53], [1.01, 8.73, 3.65], [10.33, 5.22, 5.03], [8.01, 8.27, 11.96], [4.76, 3.6, 3.98], [11.89, 9.94, 11.12], [1.27, 11.82, 5.22], [11.22, 6.5, 12.25], [4.34, 14.04, 10.01], [0.88, 13.7, 2.5], [4.12, 3.33, 11.93], [6.03, 6.06, 9.52], [8.49, 4.24, 12.86], [10.07, 5.24, 8.8], [8.27, 1.15, 3.9], [7.19, 4.18, 6.52], [7.47, 8.12, 6.12], [9.87, 1.2, 7.36], [11.58, 2.74, 11.51], [1.9, 5.91, 9.85], [0.4, 4.88, 13.02], [11.46, 13.64, 11.11], [7.26, 13.35, 8.07], [13.23, 3.46, 7.33], [5.14, 5.43, 0.32], [3.2, 13.75, 13.44], [3.45, 13.93, 6.92], [5.94, 11.25, 13.03]]}}, "density": {"method": "The volume that VASP's r²SCAN+rVV10 gave after the learned potential's quench.", "known_error": "It was about 4% under the measured density in 32 chalcogenide glasses and films.", "g_per_cm3": 4.53}, "thermal_conductivity": {"method": "Calculated by the harmonic theory of Allen and Feldman, in r²SCAN+rVV10 without spin, by our plane-wave PAW DFT code. That relaxed the cell's atoms again at its volume, to 0.003 eV/Å, and found its force constants by perturbation theory, at 420 eV and Γ. They were interpolated to 4×4×4 wavevectors, with the long-ranged forces of the Born charges. A mode's diffusivity sums its couplings to the others by the heat flux, and we gave that sum's delta function a Gaussian's standard deviation of 0.42 meV, which is four spacings of the lower half of the modes. The modes have Bose–Einstein statistics, and the structure is frozen at every temperature. Anharmonicity, the long free paths of sound waves, any electrons' heat and a film's interfaces are left out.", "known_error": "It usually reads low, and it failed its check on changes. For about 35 chalcogenide glasses and films at room temperature, it gave a median of about 0.75 of the measured value, and 0.6 to 1.15 for eight in ten. Most bulk selenides read about 0.7, as did Ge₂Sb₂Te₅, the best-measured film, while one laboratory's films and two Te-rich glasses mostly read high. It followed the changes among bulk Ge–Ga–Se glasses, but among like tellurides it did worse than assuming none. Other temperatures are unchecked, and many such glasses soften or crystallise below 600 K.", "at_300_k_w_per_m_k": 0.19, "along_x_y_and_z_at_300_k_w_per_m_k": [0.186, 0.182, 0.204], "by_temperature_w_per_m_k": {"100 K": 0.164, "150 K": 0.179, "200 K": 0.185, "250 K": 0.188, "300 K": 0.19, "400 K": 0.192, "500 K": 0.193, "600 K": 0.194}}, "dielectric_response": {"method": "Perturbation theory in r²SCAN+rVV10 by our DFT code, on one shifted k-point, with the ions' part from the harmonic modes at Γ. One soft mode can dominate that part in a cell.", "known_error": "These weren't checked against measurements, and defect levels in a quenched cell's gap can inflate them. In 99 chalcogenide cells the electronic constant was a median 6% above that of a method in VASP, and the static one 9%. In this cell, the program warned that the k-points may be too few for this response.", "electronic_dielectric_constant": 7.35, "static_dielectric_constant": 12.8, "mean_born_charges_e": {"Ga": 2.46, "Ge": 2.38, "Se": -1.63}}, "run_times": ["r²SCAN+rVV10 relaxation, perturbation theory with a field and Allen–Feldman sums in our DFT code (104 atoms): 3,860 s on 16 vCPUs (AMD EPYC)."]}